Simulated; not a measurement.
{"formula": "Sr3GeO5", "space_group": "I4cm", "property": "band gap under pressure", "method": {"name": "r²SCAN, from cells of slightly less and more volume with the shape and atoms relaxed, at 0 K", "program": "dft", "known_error": "In our tests of r²SCAN on nine mostly stiff crystals without moments, the gap's dE/d ln V was on average 1.0 eV from the measured one and its dE/dP 7 meV per GPa, though a soft crystal's error per GPa can be many times that."}, "notes": ["The remaining notes are on the crystal's structure and ground state.", "The gap in r²SCAN is typically 20 to 30% too narrow, by our tests."], "caution": "The crystal's structure or ground state is in some doubt; see the notes after the results.", "structure": {"cell": {"a": 6.878, "c": 11.27}, "sites": [["Sr", "4a", 0, 0, 0], ["Sr", "8c", 0.1804, 0.6804, 0.2411], ["Ge", "4b", 0.5, 0, 0.4899], ["O", "4a", 0, 0, 0.2303], ["O", "8c", 0.1406, 0.6406, 0.5869], ["O", "8c", 0.1407, 0.6407, 0.8928]], "relaxed_in": "r²SCAN", "starting_structure": "a calculated one from the Materials Project"}, "values": {"gap_slope_with_pressure_meV_per_GPa": 26.1, "gap_slope_with_log_volume_eV": -2.15, "least_direct_gap_slope_with_log_volume_eV": -2.03, "hydrostatic_bulk_modulus_GPa": 82.1}, "ground_state": {"method": "r²SCAN", "program": "dft", "energy_above_hull_meV_per_atom": 24, "band_gap_eV": 3.48, "magnetic_order": "none"}, "notes_on_the_results": {"notes": ["With 2% less and more volume (steps of 0.02 in ln V), and the shape and atoms relaxed, the pressure changes by +1.72 and −1.57 GPa, which is a bulk modulus of 82.1 GPa. Each 1% of volume changes a by 0.37% and c by 0.27%.", "The r²SCAN gap changes by +41 meV when squeezed and by −44 meV when stretched, so dE/d ln V is −2.15 eV and dE/dP is 26.1 meV per GPa.", "The least direct gap changes by +41 meV when squeezed and by −40 meV when stretched, so its dE/d ln V is −2.03 eV and its dE/dP is 24.7 meV per GPa.", "The remaining notes are on the crystal's structure and ground state.", "Another structure of this formula, one from the Materials Project in space group P4/ncc, lies 18 meV per atom below the crystal."]}, "run_times": {"this_property": ["r²SCAN relaxation in a fixed cell, 5 runs (18 atoms, 144 k-points): from 11 s (1 step) to 25 s (5 steps) on 16 vCPUs (AMD EPYC), summing to 90 s.", "r²SCAN single point with band energies, 3 runs (18 atoms, 32 k-points, bands at 32 k-points): 23 to 26 s each on 4 vCPUs (AMD EPYC), summing to 75 s.", "Together these used 29 vCPU-minutes."]}}